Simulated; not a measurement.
{"formula": "Y2O3", "space_group": "Pnma", "property": "point defect", "of": {"defect": "O vacancy", "site": ["O", "4c", 0.3614, 0.25, 0.5631]}, "method": {"name": "DD-RSH-CAM supercell at one k-point, with the atoms held where r²SCAN left them after a search in PBEsol, and corrected for its size", "program": "VASP 6.6.1, with our DFT code for the band gap and the permittivities, and pydefect 0.10.1 for the correction", "known_error": "Seven anion vacancies' levels were 0.2 eV from measured ones on average."}, "notes": ["In our tests on nine oxides of Zn, Cd or main-group metals, DD-RSH-CAM's gap was always wider than the measured one, by 0.7 eV on average. So this gap may be too wide, and levels may lie nearer one edge or both than is given.", "The remaining notes are on the crystal's structure and ground state.", "The gap in r²SCAN is typically 20 to 30% too narrow, by our tests."], "caution": "Some of these results are doubtful; see the notes after them.", "values": {"host_band_gap_eV": 5.38, "stable_charges": null, "transition_levels": [{"charges": "+2/0", "above_valence_band_eV": null, "below_conduction_band_eV": null}]}, "structure": {"cell": {"a": 5.975, "b": 3.315, "c": 12.926}, "sites": [["Y", "4c", 0.1822, 0.25, 0.198], ["Y", "4c", 0.2594, 0.25, 0.9492], ["O", "4c", 0.0255, 0.25, 0.3916], ["O", "4c", 0.1287, 0.25, 0.7806], ["O", "4c", 0.3614, 0.25, 0.5631]], "relaxed_in": "r²SCAN", "starting_structure": "a calculated one from the Materials Cloud three-dimensional crystals database, as copied in the data set Massive Atomic Diversity"}, "ground_state": {"method": "r²SCAN", "program": "our DFT code", "energy_above_hull_meV_per_atom": 101, "magnetic_order": "none"}, "notes_on_the_results": {"notes": ["Charges from +2 to 0 were calculated, in a supercell of 120 atoms whose images lie 11.6 Å apart. There, at one mean-value k-point, away from Γ, VASP relaxed eight defect structures with PBEsol, and then, with r²SCAN, the best at each charge that the defect held. A relaxation stops, often at its first step in the second functional, once it is predicted to gain under 4 meV more in the first or 8 meV in the second, and that gain is counted. One that runs out of steps may have up to 50 meV left. The size correction (after Kumagai and Oba) uses a static permittivity of 20 to 31 by axis. Of three sites it is on the one that is lowest at a charge of +2, by 0.35 and 0.53 eV in PBEsol. Its other charges were started only there, and on another site its levels may differ.", "VASP then ran DD-RSH-CAM on two of the defect's structures and on the perfect cell, with the atoms held. Those are the states that were stable in r²SCAN or might become so, and the hybrid hasn't tested any other charge. The valence-band top is the perfect cell's highest level, moved by r²SCAN's step from its k-point to the true top, and the gap of 5.4 eV is DD-RSH-CAM's by our DFT code. DD-RSH-CAM's share of exact exchange falls from 100% at short range to 23% at long range, which is the inverse of the crystal's electronic permittivity, and is half way between at 0.3 Å.", "As the Fermi level rises through the gap, the defect's charge seems to go from +2 to 0. (+2/0) isn't settled: at a charge of +1, the search for a trapped electron found only one that has at most a quarter of its orbital on any one atom, and whose depth this method can't give. Such a carrier can still be a small polaron that one atom shares with its neighbours. By r²SCAN or r²SCAN+rVV10, with the self-interaction taken out, most that we examined had over two thirds of their orbital on seven atoms. Whatever that state's energy, the charges +2 and 0 cross 4.62 eV above the valence-band top and 0.77 eV below the conduction-band bottom. The charge of 0 may not be stable at all, since the state at a charge of +1 may lie lower. No negative state was found to be stable in the gap.", "Counting from the valence-band top, the study from r²SCAN's energies, in HSE06's gap of 4.3 eV, has (+2/0) unsettled at 3.87 eV. Not all of that study's levels are settled.", "At a charge of +2, its 5 nearest Y (at first 2.33 to 2.42 Å away) move about 0.15 Å outwards, and its nearest O (at first 2.57 Å away) moves about 0.4 Å inwards. At a charge of 0, its 5 nearest Y (at first 2.33 to 2.42 Å away) move about 0.05 Å outwards, and its nearest O (at first 2.57 Å away) moves about 0.05 Å inwards.", "No run was made at a negative charge, since the search stops where PBEsol shows no level of the defect's own for more electrons, so such a state isn't ruled out.", "The remaining notes are on the crystal's structure and ground state.", "The crystal lies 101 meV per atom above another structure of this formula, a measured one (COD 1513300) in space group Ia-3."]}, "run_times": {"this_property": ["Our DFT code, r²SCAN DFPT permittivity and Born charges with their ground state (20 atoms, 36 k-points, further k-points of its own for the field's response): 17 s on 16 vCPUs (AMD EPYC).", "Our DFT code, RPA@r²SCAN dielectric matrix at one q-point with its ground state (20 atoms, 4 k-points, 1,068 empty bands, 150 eV screening cutoff): 45 s on 16 vCPUs (AMD EPYC).", "Our DFT code, DD-RSH-CAM single point (20 atoms, 24 k-points): 58 s on 16 vCPUs (AMD EPYC).", "Our DFT code, DD-RSH-CAM's screened stand-in single point with band energies (20 atoms, 24 k-points, bands at 2 k-points): 55 s on 16 vCPUs (AMD EPYC).", "Our DFT code, r²SCAN single point (20 atoms, 36 k-points): 11 s on 4 vCPUs (AMD EPYC).", "Our DFT code, HSE06 single point with band energies (20 atoms, 24 k-points, bands at 2 k-points): 54 s on 16 vCPUs (AMD EPYC).", "Our DFT code, r²SCAN single point with band energies (20 atoms, 135 k-points, bands at 4 k-points): 18 s on 4 vCPUs (AMD EPYC).", "Our DFT code, r²SCAN DFPT Γ-point phonons, permittivity and Born charges with their ground state (20 atoms, 36 k-points, further k-points of its own for the field's response): 48 s on 16 vCPUs (AMD EPYC).", "pydefect, finite-size charge corrections, 13 runs: 2 to 10 s each on 4 vCPUs, summing to 41 s.", "Its runs, timed or not, include those on the perfect crystal, and the semilocal search for the defect's structures."]}}